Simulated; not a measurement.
{"formula": "HfCoSn", "space_group": "F-43m", "property": "relaxed structure and formation energy", "method": {"name": "r²SCAN", "program": "dft", "known_error": "On magnetic metals in our tests, it missed measured formation enthalpies by 0.08 eV per atom and volumes by 2% on average. Its competing phases and elements may have used any of our builds. Put on one zero, their energies agreed within 0.13 meV per atom in nine of ten, but about one magnetic run in fifty ended in another state."}, "notes": ["A learned potential took the relaxation's first steps, and DFT finished it. No distortion of lower symmetry was looked for, except any that an order of spins or orbitals brings, so the crystal may be unstable against one.", "The values with spin–orbit coupling rest on a further run, with no atom moved and the spins started along c. All the others leave it out.", "The hull is built from a list of measured and predicted phases of these elements, in the same method. Most of those were relaxed by a learned potential and then loosely by DFT, which in a few left the potential's cell as it was.", "In our tests the cohesive energies of 22 transition metals missed by 0.4 eV per atom on average, and a compound carries its elements' errors in proportion.", "The states at the Fermi level are averaged over about 0.1 eV.", "The formation energy is relative to hcp Hf, ferromagnetic fcc Co (lower in r²SCAN than its usual form) and grey Sn.", "r²SCAN puts the magnetic metals Cr, Fe and Co too low in energy beside many of their compounds, so one that has been made can seem unstable, most of all where that element is among its competing phases. In our tests, the formation energies of CoSb, Co₂P, Zr₂Co, HfCo₂, FeGe, FeSi and Cr₃Si lay about 0.1 to 0.2 eV per atom above measured ones, but those of Pt's alloys with Cr or Fe (CrPt₃, FePt, FePt₃ and Fe₃Pt) lay about as far below. r²SCAN puts grey tin, the reference for Sn, about 0.1 eV per atom too far below white tin, the metal (against the real difference in Mehl et al., arXiv:2010.07168). So a metal's formation energy can be about 0.1 eV too high for each Sn atom, as our fit to measured intermetallics also finds, with a wide scatter. That changes its energy above the hull only where elemental Sn is a competing phase.", "r²SCAN can give a metal moments that are too large, or that the real one lacks, and can choose the wrong order."], "caution": "Some of these results are doubtful; see the notes after them.", "structure": {"cell": {"a": 6.109}, "sites": [["Hf", "4a", 0, 0, 0], ["Co", "4c", 0.25, 0.25, 0.25], ["Sn", "4b", 0.5, 0.5, 0.5]], "relaxed_in": "r²SCAN", "before_relaxation": {"source": "a calculated one from the Alexandria database", "space_group": "F-43m", "cell": {"a": 6.123}, "sites": [["Hf", "4a", 0, 0, 0], ["Co", "4c", 0.25, 0.25, 0.25], ["Sn", "4b", 0.5, 0.5, 0.5]]}}, "values": {"formation_energy_eV_per_atom": -0.353, "energy_above_hull_meV_per_atom": 38, "cohesive_energy_eV_per_atom": 5.14, "band_gap_eV": 0.0, "states_at_fermi_level_per_eV_per_atom": 1.24, "unenhanced_sommerfeld_coefficient_mJ_per_K2_per_mol_of_atoms": 2.93, "density_g_per_cm3": 10.38, "volume_Å3_per_atom": 19.0, "magnetic_order": "antiferromagnetic", "kind_of_order_is_decided_in_this_method": true, "net_moment_μB_per_formula_unit": 0.0, "formation_energy_with_spin_orbit_eV_per_atom": -0.354, "band_gap_with_spin_orbit_eV": 0.0, "states_at_fermi_level_with_spin_orbit_per_eV_per_atom": 1.24, "dimensions_of_bonding": 3, "is_polar": false, "nearest_neighbours_Å": {"Co–Sn": 2.65, "Hf–Co": 2.65}, "neighbours": {"Hf": "4 Co at 2.65 Å and 6 Sn at 3.05 Å", "Co": "4 Sn at 2.65 Å and 4 Hf at 2.65 Å", "Sn": "4 Co at 2.65 Å and 6 Hf at 3.05 Å"}, "lowest_mixture_of_other_formulas": [{"formula": "Co2HfSn", "space_group": "Fm-3m", "share_of_atoms": 0.667, "formation_energy_eV_per_atom": -0.39, "structure_is_from": "the Materials Project"}, {"formula": "Hf5Sn4", "space_group": "P6_3/mcm", "share_of_atoms": 0.25, "formation_energy_eV_per_atom": -0.436, "structure_is_from": "the Materials Project"}, {"formula": "HfSn2", "space_group": "P6_222", "share_of_atoms": 0.083, "formation_energy_eV_per_atom": -0.264, "structure_is_from": "the Materials Project"}], "energy_above_that_mixture_meV_per_atom": 38}, "notes_on_the_results": {"notes": ["Another structure of this formula, one from the Materials Project in space group P-62m, lies 24 meV per atom below the crystal. That structure has a formation energy of −0.377 eV per atom and 17.2 Å³ per atom, and is listed with 18 atoms in its primitive cell. On its own mesh of k-points, that structure's gap is zero in r²SCAN.", "The relaxed crystal is itself among the listed phases, one built by analogy with a form of HfNiSn.", "In its magnetic order, a distortion strains the crystal by up to 0.2%, which is averaged out in the structure that is given."]}, "run_times": {"relaxation_and_ground_state": ["The learned potential PET-OMat, first guess at the structure, which DFT may not use (3 atoms): 9 s on 4 vCPUs (AMD EPYC).", "r²SCAN single point, 8 runs: from 6 s (3 atoms, 9×9×9 k-mesh, light settings) to 67 s (12 atoms, 256 k-points, spin-polarised, light settings) on 4 vCPUs (Intel Xeon), summing to 4.0 min.", "r²SCAN single point (6 atoms, 2,048 k-points, spin-polarised): 36 s on 16 vCPUs (Intel Xeon).", "r²SCAN relaxation (3 atoms, 9×9×9 k-mesh, spin-polarised, 4 steps): 29 s on 4 vCPUs (Intel Xeon).", "r²SCAN relaxation, 2 runs (spin-polarised, 4 steps): 9 s (3 atoms, 16×16×16 k-mesh) and 49 s (6 atoms, 2,048 k-points) on 16 vCPUs.", "r²SCAN single point with band energies (6 atoms, 2,048 k-points, bands at 193 k-points, spin-polarised): 60 s on 16 vCPUs (Intel Xeon).", "r²SCAN single point with density of states (6 atoms, 245 k-points, 1,960-point k-mesh for the density of states, spin-polarised): 26 s on 16 vCPUs (Intel Xeon).", "r²SCAN+SOC single point with density of states (6 atoms, 245 k-points, 1,960-point k-mesh for the density of states): 48 s on 16 vCPUs (Intel Xeon).", "Together these used 79 vCPU-minutes."]}}